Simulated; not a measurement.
{"property": "how strain changes a hop's barrier", "host": "rock-salt TiN", "formula": "TiN", "defect": "an interstitial F", "symbol": "F_i", "method": "Plane-wave PAW DFT, in a supercell of 128 sites with 4×4×4 k-points, Methfessel–Paxton smearing of 0.2 eV and the defect's own symmetry, at 0 K and without vibrations, dispersion or spin–orbit coupling. The starts are the lowest form and the highest saddle of the lowest path for long-range travel that a search with elastic bands had found in r²SCAN, without strain and with an older build. PBEsol relaxed the atoms to 0.005 eV/Å without strain, and to 0.01 at each strain of the series. The saddle, to twice those forces, came from a minimum-mode search on 2×2×2 k-points that tested its curvature and order once but not its ends, and was mostly followed by relaxations across that mode and our own Newton steps along it. r²SCAN and RPBE each moved the atoms again, without strain. Each method has its own lattice and elastic constants, and its cutoff's middle is 510 eV in PBEsol, 570 eV in r²SCAN and 510 eV in RPBE. Each relaxed cell was searched for lower electronic states of that symmetry. A strained one starts from the unstrained structure and magnetic order, so another form may come lower under strain. Dipoles come from the stress less the perfect supercell's, averaged over the defect's own symmetry.", "known_error": "This kind missed its check against measurements. The main methods missed five measured migration volumes, all small and four of them in metals, by 93% of their mean size on average, and one in its sign. PBEsol came within 15% on average of ten activation volumes of diffusion in Cu, Ag, Au and Al, but those are mostly the vacancy's formation. Five interstitials' anisotropies at rest in bcc metals came within 4% on average, though four were measured only as one range. No compound or saddle's anisotropy was checked. The k-mesh suits the barrier and the migration volume, in which its error mostly cancels, but is coarse for each state's own relaxation volume and dipole. ", "definitions": "Strain and stress are positive in tension. The conventional cell's a lies along x and its b in the plane of x and y, and tensors are listed as xx, yy, zz, yz, xz and xy. The elastic dipole is minus the formation energy's slope in the strain, with the atoms' chemical potentials fixed. The relaxation volume is that energy's slope in the pressure, where 1 Å³ is 6.24 meV/GPa. It's the crystal's change of volume at a fixed number of sites. An atom's listed neighbours are only its nearest, and may leave out bonds that are over about a tenth longer. The barrier is the saddle's energy over the lowest form's, which needn't lie beside it, and leaves out the defect's formation. The migration dipole is the saddle's less the mean over the lowest form's orientations, and a positive migration volume means that pressure raises the barrier. Under biaxial strain the crystal is a film on the named plane with a free face, and under uniaxial stress a bar along the named direction with free sides, both by linear elasticity. Slopes are for the printed orientation under each equivalent plane or direction. The series takes at each sign the one that lowers the energy most, as if the defect could turn, and does so for the form and the saddle separately, so it gives the easiest copy of this hop, which needn't be enough for long-range travel. The barrier's slopes hold only while a strain splits the lowest form's orientations by less than kT.", "notes": ["The series changes the barrier by more than the margin at which the search met another form. No such rival was strained, so at the larger strains this needn't be the barrier to travel."], "host_crystal": {"space_group": "Fm-3m", "a_b_c_Å": {"PBEsol": [4.204, 4.204, 4.204], "r²SCAN": [4.232, 4.232, 4.232], "RPBE": [4.274, 4.274, 4.274]}, "volume_per_atom_Å3": {"PBEsol": 9.29, "r²SCAN": 9.47, "RPBE": 9.76}, "bulk_modulus_GPa": {"PBEsol": 301, "r²SCAN": 296, "RPBE": 262}, "elastic_constants_in_PBEsol_GPa": {"C11": 644, "C12": 129, "C44": 173}}, "lowest_form": {"structure_in_PBEsol": {"point_group_within_0.04_Å": "-43m", "in_words": "One F lies between the sites, with 4 Ti at 1.96 Å and 4 N at 2.09 Å.", "nearest_atoms_Å": ["F 0.00 0.00 0.00", "Ti -1.13 1.13 -1.13", "Ti -1.13 -1.13 1.13", "Ti 1.13 -1.13 -1.13", "Ti 1.13 1.13 1.13", "N -1.21 -1.21 -1.21", "N -1.21 1.21 1.21", "N 1.21 1.21 -1.21", "N 1.21 -1.21 1.21"]}, "Bader_charges_and_volumes_in_PBEsol": "F -0.74 e and 6.6 Å³; the perfect host's N -1.73 e and 10.8 Å³; the perfect host's Ti +1.73 e and 7.8 Å³", "elastic_dipole_eV": {"PBEsol": [22.9, 22.9, 22.9, 0.0, 0.0, 0.0], "r²SCAN": [23.2, 23.2, 23.2, 0.0, 0.0, 0.0], "RPBE": [22.7, 22.7, 22.7, 0.0, 0.0, 0.0]}, "relaxation_volume_Å3": {"PBEsol": 12.2, "r²SCAN": 12.5, "RPBE": 13.9}}, "saddle": {"structure_in_PBEsol": {"point_group_within_0.04_Å": "mm2", "in_words": "One F lies between the sites, with 2 Ti at 1.86 Å and 1 N at 1.91 Å. One N has 2 Ti at 1.80 Å and 1 F at 1.91 Å, and lies 0.81 Å from a site of N, which in the perfect crystal has 6 neighbours at a mean 2.10 Å. The host's other largest moves are Ti by 0.33 Å and Ti by 0.33 Å.", "nearest_atoms_Å": ["N 0.00 -0.68 -0.68", "F 0.00 0.68 0.68", "Ti 0.00 -0.06 -2.37", "Ti 0.00 -2.37 -0.06", "Ti 0.00 2.31 -0.22", "Ti 0.00 -0.22 2.31"]}, "Bader_charges_and_volumes_in_PBEsol": "F -0.75 e and 7.4 Å³; N -1.31 e and 9.3 Å³", "elastic_dipole_eV": {"PBEsol": [5.0, 37.8, 37.8, 4.4, 0.0, 0.0], "r²SCAN": [5.4, 38.5, 38.5, 5.7, 0.0, 0.0], "RPBE": [6.6, 36.2, 36.2, 4.9, 0.0, 0.0]}, "relaxation_volume_Å3": {"PBEsol": 14.3, "r²SCAN": 14.8, "RPBE": 16.1}}, "hop": {"largest_moves_between_its_ends": "F by (-2.1, 0.0, 0.0) Å", "barrier_eV": {"PBEsol": 1.16, "r²SCAN": 1.14, "RPBE": 0.94}, "migration_dipole_eV": {"PBEsol": [-17.9, 15.0, 15.0, 4.4, 0.0, 0.0], "r²SCAN": [-17.8, 15.3, 15.3, 5.7, 0.0, 0.0], "RPBE": [-16.0, 13.6, 13.6, 4.9, 0.0, 0.0]}, "migration_volume_Å3": {"PBEsol": 2.1, "r²SCAN": 2.3, "RPBE": 2.3}, "slopes_of_the_barrier": {"meV_per_%_of_biaxial_strain": {"(0 0 1), (0 1 0)": {"PBEsol": 90, "r²SCAN": 92, "RPBE": 86}, "(1 0 0)": {"PBEsol": -371, "r²SCAN": -384, "RPBE": -344}}, "meV_per_%_of_strain_under_uniaxial_stress": {"[1 0 0]": {"PBEsol": 229, "r²SCAN": 233, "RPBE": 211}, "[0 1 0], [0 0 1]": {"PBEsol": -155, "r²SCAN": -157, "RPBE": -140}}}, "classical_rates_with_an_assumed_prefactor_of_1e13_per_s": {"at_400_°C": {"log10_of_hops_per_s": {"PBEsol": 4.3, "r²SCAN": 4.5, "RPBE": 5.9}, "factor_at_1_GPa_of_pressure": {"PBEsol": 0.8, "r²SCAN": 0.78, "RPBE": 0.78}, "range_of_the_methods_in_decades": 1.6}}}, "agreement_of_the_methods": "Each of the defect's volumes and slopes has 3 methods. Of the 7 that aren't close to zero, they agree on every sign, and their range is a median 10% of the largest size.", "series_in_PBEsol": {"hydrostatic_pressure": {"volume_change_%": [-1.5, 0.0, 1.5], "pressure_GPa": [4.67, 0.0, -4.36], "lowest_form": {"mean_distance_from_F_to_its_4_nearest_Ti_Å": [1.95, 1.963, 1.976]}, "saddle": {"mean_distance_from_F_to_its_2_nearest_Ti_Å": [1.855, 1.862, 1.869]}, "barrier_eV": [1.22, 1.159, 1.1]}, "biaxial_strain_on_(0 0 1)_unless_another_is_named": {"strain_%": [-2.0, -1.0, 0.0, 1.0, 2.0], "stress_GPa": [-16.43, -7.69, 0.0, 6.76, 12.67], "volume_change_per_unit_strain": 1.6, "lowest_form": {"mean_distance_from_F_to_its_4_nearest_Ti_Å": [1.952, 1.954, 1.963, 1.98, 2.003]}, "saddle": {"plane": ["(0 0 1)", "(0 0 1)", null, "(1 0 0)", "(1 0 0)"], "mean_distance_from_F_to_its_2_nearest_Ti_Å": [1.851, 1.858, 1.862, 1.88, 1.899]}, "barrier_eV": [1.111, 1.1, 1.159, 0.852, 0.641]}, "uniaxial_stress_along_[1 0 0]_unless_another_is_named": {"strain_%": [-1.0, 0.0, 1.0], "stress_GPa": [-6.35, 0.0, 5.67], "volume_change_per_unit_strain": 0.67, "lowest_form": {"mean_distance_from_F_to_its_4_nearest_Ti_Å": [1.959, 1.963, 1.972]}, "saddle": {"direction": ["[1 0 0]", null, "[0 1 0]"], "mean_distance_from_F_to_its_2_nearest_Ti_Å": [1.867, 1.862, 1.869]}, "barrier_eV": [0.958, 1.159, 1.037]}}, "run_times": ["PBEsol relaxation and search for lower states of the perfect supercell, in the DFT code (128 atoms): 54 s on 32 vCPUs (AMD EPYC).", "PBEsol relaxation and search for lower states, in the DFT code (129 atoms): 297 s on 32 vCPUs (Intel Xeon).", "PBEsol relaxations and searches for lower states under strain of the perfect supercell, in the DFT code, 5 runs (128 atoms): 111 to 544 s each on 32 vCPUs (AMD EPYC, Intel Xeon).", "PBEsol relaxations and searches for lower states under strain, in the DFT code, 3 runs (129 atoms): 415 to 1,135 s each on 32 vCPUs (AMD EPYC, Intel Xeon).", "PBEsol saddle search, in the DFT code (129 atoms): 442 s on 32 vCPUs (Intel Xeon).", "PBEsol saddle search and search for lower states, in the DFT code (129 atoms): 413 s on 32 vCPUs (AMD EPYC).", "PBEsol saddle searches and searches for lower states under strain, in the DFT code, 3 runs (129 atoms): 651 to 1,995 s each on 32 vCPUs (Intel Xeon).", "r²SCAN relaxation and search for lower states of the perfect supercell, in the DFT code (128 atoms): 100 s on 32 vCPUs (AMD EPYC).", "r²SCAN relaxation and search for lower states, in the DFT code (129 atoms): 327 s on 32 vCPUs (Intel Xeon).", "r²SCAN saddle search and search for lower states, in the DFT code (129 atoms): 585 s on 32 vCPUs (Intel Xeon).", "RPBE relaxation and search for lower states of the perfect supercell, in the DFT code (128 atoms): 62 s on 32 vCPUs (AMD EPYC).", "RPBE relaxation and search for lower states, in the DFT code (129 atoms): 228 s on 32 vCPUs (Intel Xeon).", "RPBE saddle search and search for lower states, in the DFT code (129 atoms): 404 s on 32 vCPUs (Intel Xeon)."]}